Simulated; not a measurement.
{"material": "AuZn on O-terminated diamond(111)", "family": "contacts to diamond", "design": {"semiconductor": "diamond", "face": "(111)", "contact": "AuZn", "termination": "O"}, "name": "AuZn on O-terminated diamond(111)", "semiconductor": "diamond", "semiconductor_face": "(111)", "contact": "AuZn", "contact_structure": "relaxed from COD 1510322", "contact_space_group": "Pm-3m", "spin": "none, so any magnetic order is left out", "terminating_element": "O", "segregated_element": null, "method": "Periodic cells of alternating semiconductor and contact, each with two interfaces and its own orientation of the contact, which takes the strain. The learned potential PET-MAD chose each cell's endings and arrangement. Our DFT code then relaxed all but the semiconductor's middle in r²SCAN (PAW, 480 eV). A barrier joins r²SCAN's Fermi level to the bulk's HSE06 band edges through the electrostatic potential in that middle, with spin–orbit coupling in the valence edge. It and the interface energy are means of the cell's two interfaces. The interface energy is against the bulk semiconductor and the strained contact, whose strain energy is the learned potential's, at the chemical potentials given, which are in the middle of any range that is left free, and against the pure element for any added atoms. That with no reservoir has each cell at the potentials that favour it least, of those that the two crystals allow. A relaxation has settled once its forces are under 0.12 eV/Å and the next step promises under 0.03 eV, or once they are under 0.35 eV/Å and two steps have gained under 0.03 eV.", "check_against_measurements": {"summary": "This method failed its comparison with measurements on such contacts. Against published hole barriers of 38 contacts on bare or terminated diamond, it was 0.62 eV off (root mean square), and 0.31 eV too high on average. The difference between two contacts or terminations was 0.66 eV off, which ties with the 0.67 eV of predicting none. Compounds and interface energies are unchecked. That comparison came before terminated faces were made to keep their order, and a rerun of most of those cases was no better. The calculated gap is 5.30 eV, against a measured 5.47 (as quoted by Baumann and Nemanich, Journal of Applied Physics 83, 2072, 1998). So these values are this method's, and aren't known to be a real contact's.", "properties": {}}, "notes": ["the interface energy includes the added atoms' binding, against their own gas or crystal, so it can be negative", "every interface is clean and at 0 K; the search lets the outer 3 to 4 Å of each crystal mix, which for a reactive metal can take up most or all of the contact, as that may be only 11 Å thick", "the search is short and can miss the lowest arrangement, and the barriers have no image lowering or band bending", "the k-mesh is shifted to leave out the zone's centre, so states at a band's very edge aren't sampled; a negative barrier means that the Fermi level lies in the band, and its size is rough", "VASP supplied the band edges' small steps from the k-mesh to the true extrema, and the spin–orbit shift", "each face has one terminating atom for each of its outer atoms, and the search favoured arrangements that keep that layer on it under the contact"], "electron_barrier_eV": 4.14, "hole_barrier_eV": 1.16, "hse06_band_gap_eV": 5.3, "interface_energy_J_per_m2": -2.47, "interface_energy_with_no_reservoir_J_per_m2": -2.3, "values_are": "means over the cells", "cells_without_a_result": 0, "barrier_standard_error_eV": 0.26, "barrier_standard_error_is": "from the 0.52 eV by which such a contact's cells usually scatter", "chemical_potentials_against_the_elements_eV": {"C": 0.0, "Au": -0.22, "Zn": -0.22}, "cells": [{"contact_face": "(100)", "contact_strains_percent": [-2.1, -5.8], "area_angstrom2": 27.4, "formula": "C110Au12O10Zn15", "electron_barrier_eV": 4.13, "hole_barrier_eV": 1.17, "interface_energy_J_per_m2": -2.59, "k_mesh": [6, 4, 1], "largest_force_eV_per_angstrom": 0.286, "relaxation_settled": true, "thickest_mixed_layer_angstrom": 0.0, "contact_atoms": 27, "contact_atoms_over_3.6_angstrom_from_the_semiconductors": 21, "structure_from_the_learned_potential": {"lattice_angstrom": [[0.0, 4.361, 0.0], [-6.294, -2.18, 0.0], [1.265, -0.7, 40.248]], "species": ["Au", "Au", "Au", "Zn", "Zn", "Zn", "O", "O", "O", "O", "O", "C", "C", "C", "C", "C", "C", "C", "C", "C", "C", "C", "C", "C", "C", "C", "C", "C", "C", "C", "C", "C", "C", "C", "C", "C", "C", "C", "C", "C", "C", "C", "C", "C", "C", "C", "C", "C", "C", "C", "C", "C", "C", "C", "C", "C", "C", "C", "C", "C", "C", "C", "C", "C", "C", "C", "C", "C", "C", "C", "C", "C", "C", "C", "C", "C", "C", "C", "C", "C", "C", "C", "C", "C", "C", "C", "C", "C", "C", "C", "C", "C", "C", "C", "C", "C", "C", "C", "C", "C", "C", "C", "C", "C", "C", "C", "C", "C", "C", "C", "C", "C", "C", "C", "C", "C", "C", "C", "C", "C", "C", "O", "O", "O", "O", "O", "Zn", "Zn", "Zn", "Au", "Au", "Au", "Zn", "Zn", "Zn", "Au", "Au", "Au", "Zn", "Zn", "Zn", "Au", "Au", "Au", "Zn", "Zn", "Zn"], "cartesian_positions_angstrom": [[-5.86, 0.958, -15.076], [-1.716, 0.959, -15.072], [-3.79, -1.209, -14.979], [-1.426, 3.506, -13.132], [-6.125, -0.857, -13.131], [-3.774, 0.903, -13.128], [-1.288, 2.071, -11.911], [-6.262, 2.067, -11.907], [-3.772, 2.312, -11.901], [-2.538, 0.027, -11.89], [-5.007, 0.026, -11.89], [-3.769, 2.19, -10.563], [-1.259, 2.159, -10.546], [-6.292, 2.154, -10.542], [-2.519, 0.0, -10.532], [-5.026, -0.004, -10.532], [-3.773, 0.722, -10.006], [-2.51, 2.902, -10.005], [0.001, 2.892, -10.002], [-5.036, -1.464, -10.01], [-1.253, 0.718, -10.002], [-3.775, 0.724, -8.474], [-2.514, 2.901, -8.477], [-5.039, -1.46, -8.481], [-0.001, 2.894, -8.471], [-1.257, 0.714, -8.474], [-3.777, -0.736, -7.961], [-5.035, 1.449, -7.959], [-1.258, 3.624, -7.95], [-2.515, 1.447, -7.958], [-0.001, 1.441, -7.951], [-1.256, 3.631, -6.416], [-5.039, 1.447, -6.42], [-3.78, -0.729, -6.422], [-2.516, 1.447, -6.419], [-0.001, 1.452, -6.415], [-3.777, 2.174, -5.907], [-2.519, -0.008, -5.904], [0.0, -0.002, -5.902], [-5.037, -0.005, -5.901], [-1.26, 2.178, -5.902], [-3.777, 2.182, -4.364], [-6.29, 2.18, -4.362], [-2.519, 0.001, -4.363], [-5.033, 0.001, -4.363], [-1.258, 2.179, -4.362], [-5.034, -1.452, -3.849], [-2.517, 2.907, -3.851], [-3.777, 0.728, -3.849], [0.002, 2.906, -3.851], [-1.257, 0.723, -3.851], [-5.036, -1.454, -2.313], [-2.518, 2.907, -2.313], [-3.777, 0.727, -2.313], [0.0, 2.907, -2.313], [-1.259, 0.727, -2.313], [-3.777, -0.727, -1.799], [-1.259, 3.634, -1.799], [-2.518, 1.454, -1.799], [-5.036, 1.454, -1.799], [0.0, 1.454, -1.799], [-3.777, -0.727, -0.257], [-1.259, 3.634, -0.257], [-2.518, 1.454, -0.257], [-5.036, 1.454, -0.257], [0.0, 1.454, -0.257], [-2.518, 0.0, 0.257], [0.0, 4.361, 0.257], [-1.259, 2.18, 0.257], [-3.777, 2.18, 0.257], [-5.036, 0.0, 0.257], [-2.518, 0.0, 1.799], [0.0, 4.361, 1.799], [-1.259, 2.18, 1.799], [-3.777, 2.18, 1.799], [-5.036, 0.0, 1.799], [-1.259, 0.727, 2.313], [-5.036, -1.454, 2.313], [0.0, 2.907, 2.313], [-2.518, 2.907, 2.313], [-3.777, 0.727, 2.313], [-1.256, 0.73, 3.85], [-5.035, -1.45, 3.85], [0.001, 2.91, 3.849], [-2.514, 2.911, 3.851], [-3.775, 0.728, 3.851], [-3.774, -0.726, 4.364], [-5.034, 1.456, 4.364], [-2.517, 1.457, 4.364], [0.002, 1.456, 4.367], [-1.256, 3.638, 4.363], [-5.035, 1.452, 5.905], [-3.78, -0.72, 5.903], [-2.52, 1.456, 5.903], [-0.003, 1.456, 5.909], [-1.257, 3.64, 5.901], [-2.518, 0.002, 6.414], [-3.78, 2.186, 6.416], [-1.262, 2.187, 6.418], [-5.038, -0.001, 6.424], [-6.291, 2.179, 6.422], [-2.521, 0.008, 7.95], [-3.78, 2.184, 7.955], [-1.259, 2.184, 7.955], [-5.042, 0.002, 7.962], [-6.292, -2.181, 7.962], [-2.519, 2.914, 8.47], [-3.782, 0.731, 8.478], [-1.257, 0.73, 8.474], [-5.037, -1.452, 8.485], [-6.296, 0.727, 8.484], [-2.517, 2.923, 9.989], [-3.781, 0.733, 10.004], [-1.259, 0.734, 10.001], [-5.03, -1.455, 10.028], [-6.295, 0.722, 10.024], [-3.769, -0.716, 10.539], [-1.262, 3.645, 10.536], [-2.521, 1.481, 10.548], [-5.035, 1.439, 10.561], [-0.002, 1.438, 10.559], [-2.524, 1.608, 11.882], [-3.755, -0.69, 11.897], [-1.273, 3.675, 11.895], [-5.002, 1.337, 11.93], [-0.035, 1.339, 11.929], [-2.517, 0.2, 13.119], [-0.174, 2.786, 13.142], [-4.862, -1.575, 13.142], [-2.525, 2.436, 14.974], [-0.46, 0.248, 15.078], [-4.59, 0.248, 15.08], [-0.469, 2.425, 16.71], [-4.579, 2.425, 16.709], [-2.523, 0.29, 16.726], [-0.429, 0.246, 18.367], [-4.618, 0.245, 18.367], [-2.524, 2.466, 18.505], [-0.36, 2.427, 20.121], [-4.685, 2.427, 20.121], [-2.522, 0.289, 20.121], [-0.428, 0.248, 21.88], [-4.616, 0.248, 21.879], [-2.523, 2.468, 21.735], [-0.471, 2.433, 23.53], [-4.574, 2.433, 23.53], [-2.521, 0.301, 23.523]]}, "structure_relaxed_in_r2scan": {"lattice_angstrom": [[0.0, 4.361, 0.0], [-6.294, -2.18, 0.0], [1.256, -0.742, 40.105]], "species": ["Au", "Au", "Au", "Zn", "Zn", "Zn", "O", "O", "O", "O", "O", "C", "C", "C", "C", "C", "C", "C", "C", "C", "C", "C", "C", "C", "C", "C", "C", "C", "C", "C", "C", "C", "C", "C", "C", "C", "C", "C", "C", "C", "C", "C", "C", "C", "C", "C", "C", "C", "C", "C", "C", "C", "C", "C", "C", "C", "C", "C", "C", "C", "C", "C", "C", "C", "C", "C", "C", "C", "C", "C", "C", "C", "C", "C", "C", "C", "C", "C", "C", "C", "C", "C", "C", "C", "C", "C", "C", "C", "C", "C", "C", "C", "C", "C", "C", "C", "C", "C", "C", "C", "C", "C", "C", "C", "C", "C", "C", "C", "C", "C", "C", "C", "C", "C", "C", "C", "C", "C", "C", "C", "C", "O", "O", "O", "O", "O", "Zn", "Zn", "Zn", "Au", "Au", "Au", "Zn", "Zn", "Zn", "Au", "Au", "Au", "Zn", "Zn", "Zn", "Au", "Au", "Au", "Zn", "Zn", "Zn"], "cartesian_positions_angstrom": [[-5.868, 0.978, -15.064], [-1.696, 0.991, -15.054], [-3.784, -1.16, -14.982], [-1.447, 3.496, -13.168], [-6.111, -0.86, -13.16], [-3.779, 0.93, -13.161], [-1.294, 2.073, -11.926], [-6.274, 2.071, -11.93], [-3.779, 2.322, -11.912], [-2.546, 0.036, -11.913], [-5.007, 0.04, -11.91], [-3.778, 2.197, -10.582], [-1.263, 2.166, -10.571], [-6.297, 2.165, -10.574], [-2.526, 0.007, -10.561], [-5.03, 0.008, -10.556], [-3.775, 0.73, -10.017], [-2.515, 2.904, -10.018], [-0.007, 2.901, -10.012], [-5.042, -1.461, -10.021], [-1.258, 0.719, -10.019], [-3.775, 0.727, -8.485], [-2.519, 2.904, -8.485], [-5.036, -1.457, -8.484], [0.002, 2.906, -8.478], [-1.262, 0.726, -8.487], [-3.777, -0.728, -7.972], [-5.028, 1.449, -7.964], [-1.261, 3.633, -7.965], [-2.52, 1.451, -7.968], [-0.002, 1.449, -7.964], [-1.258, 3.628, -6.423], [-5.029, 1.448, -6.426], [-3.777, -0.726, -6.432], [-2.516, 1.45, -6.43], [0.0, 1.447, -6.424], [-3.771, 2.18, -5.914], [-2.518, -0.002, -5.912], [0.005, -0.008, -5.913], [-5.036, -0.004, -5.91], [-1.259, 2.175, -5.909], [-3.778, 2.177, -4.372], [-6.291, 2.178, -4.374], [-2.517, -0.005, -4.372], [-5.035, -0.002, -4.37], [-1.258, 2.177, -4.37], [-5.035, -1.454, -3.855], [-2.517, 2.903, -3.856], [-3.775, 0.723, -3.857], [0.001, 2.906, -3.856], [-1.257, 0.722, -3.857], [-5.036, -1.454, -2.313], [-2.518, 2.907, -2.313], [-3.777, 0.727, -2.313], [0.0, 2.907, -2.313], [-1.259, 0.727, -2.313], [-3.777, -0.727, -1.799], [-1.259, 3.634, -1.799], [-2.518, 1.454, -1.799], [-5.036, 1.454, -1.799], [0.0, 1.454, -1.799], [-3.777, -0.727, -0.257], [-1.259, 3.634, -0.257], [-2.518, 1.454, -0.257], [-5.036, 1.454, -0.257], [0.0, 1.454, -0.257], [-2.518, 0.0, 0.257], [0.0, 4.361, 0.257], [-1.259, 2.18, 0.257], [-3.777, 2.18, 0.257], [-5.036, 0.0, 0.257], [-2.518, 0.0, 1.799], [0.0, 4.361, 1.799], [-1.259, 2.18, 1.799], [-3.777, 2.18, 1.799], [-5.036, 0.0, 1.799], [-1.259, 0.727, 2.313], [-5.036, -1.454, 2.313], [0.0, 2.907, 2.313], [-2.518, 2.907, 2.313], [-3.777, 0.727, 2.313], [-1.26, 0.725, 3.856], [-5.036, -1.458, 3.856], [0.001, 2.908, 3.856], [-2.52, 2.908, 3.858], [-3.777, 0.726, 3.855], [-3.78, -0.726, 4.373], [-5.035, 1.451, 4.371], [-2.519, 1.453, 4.371], [0.001, 1.453, 4.369], [-1.257, 3.633, 4.372], [-5.036, 1.454, 5.912], [-3.776, -0.728, 5.914], [-2.514, 1.453, 5.912], [-0.002, 1.453, 5.912], [-1.257, 3.632, 5.911], [-2.515, -0.002, 6.423], [-3.775, 2.178, 6.426], [-1.258, 2.182, 6.43], [-5.035, -0.002, 6.428], [-6.294, 2.179, 6.43], [-2.514, 0.002, 7.96], [-3.776, 2.182, 7.966], [-1.26, 2.183, 7.967], [-5.036, 0.0, 7.972], [-6.292, -2.183, 7.975], [-2.517, 2.911, 8.478], [-3.771, 0.726, 8.481], [-1.259, 0.729, 8.483], [-5.032, -1.457, 8.495], [-6.296, 0.72, 8.494], [-2.518, 2.917, 10.0], [-3.769, 0.731, 10.014], [-1.261, 0.732, 10.015], [-5.029, -1.456, 10.038], [-6.296, 0.724, 10.035], [-3.768, -0.723, 10.567], [-1.264, 3.634, 10.559], [-2.514, 1.47, 10.574], [-5.032, 1.433, 10.58], [0.001, 1.436, 10.579], [-2.522, 1.596, 11.9], [-3.749, -0.687, 11.919], [-1.287, 3.674, 11.91], [-5.005, 1.335, 11.942], [-0.028, 1.337, 11.938], [-2.519, 0.215, 13.163], [-0.188, 2.771, 13.166], [-4.848, -1.588, 13.163], [-2.525, 2.464, 14.996], [-0.436, 0.251, 15.071], [-4.611, 0.235, 15.082], [-0.472, 2.424, 16.704], [-4.58, 2.425, 16.703], [-2.517, 0.306, 16.696], [-0.428, 0.25, 18.318], [-4.616, 0.251, 18.302], [-2.522, 2.495, 18.441], [-0.354, 2.433, 20.074], [-4.678, 2.422, 20.074], [-2.534, 0.319, 20.073], [-0.43, 0.249, 21.826], [-4.615, 0.252, 21.84], [-2.522, 2.496, 21.702], [-0.469, 2.422, 23.433], [-4.585, 2.425, 23.433], [-2.518, 0.306, 23.44]]}}, {"contact_face": "(111)", "contact_strains_percent": [-2.1, -2.1], "area_angstrom2": 32.9, "formula": "C120Au12O12Zn14", "electron_barrier_eV": 4.14, "hole_barrier_eV": 1.15, "interface_energy_J_per_m2": -2.55, "k_mesh": [6, 4, 1], "largest_force_eV_per_angstrom": 0.279, "relaxation_settled": true, "thickest_mixed_layer_angstrom": 0.0, "contact_atoms": 26, "contact_atoms_over_3.6_angstrom_from_the_semiconductors": 18, "structure_from_the_learned_potential": {"lattice_angstrom": [[0.0, 4.361, 0.0], [-7.553, 0.0, 0.0], [-3.3, 0.726, 35.519]], "species": ["Au", "Au", "Au", "Au", "Zn", "Zn", "Zn", "Zn", "O", "O", "O", "O", "O", "O", "C", "C", "C", "C", "C", "C", "C", "C", "C", "C", "C", "C", "C", "C", "C", "C", "C", "C", "C", "C", "C", "C", "C", "C", "C", "C", "C", "C", "C", "C", "C", "C", "C", "C", "C", "C", "C", "C", "C", "C", "C", "C", "C", "C", "C", "C", "C", "C", "C", "C", "C", "C", "C", "C", "C", "C", "C", "C", "C", "C", "C", "C", "C", "C", "C", "C", "C", "C", "C", "C", "C", "C", "C", "C", "C", "C", "C", "C", "C", "C", "C", "C", "C", "C", "C", "C", "C", "C", "C", "C", "C", "C", "C", "C", "C", "C", "C", "C", "C", "C", "C", "C", "C", "C", "C", "C", "C", "C", "C", "C", "C", "C", "C", "C", "C", "C", "C", "C", "C", "C", "O", "O", "O", "O", "O", "O", "Zn", "Zn", "Zn", "Zn", "Au", "Au", "Au", "Au", "Zn", "Zn", "Au", "Au", "Zn", "Zn", "Au", "Au", "Zn", "Zn"], "cartesian_positions_angstrom": [[-1.517, 1.899, -13.181], [-5.291, 1.755, -13.175], [-3.328, 4.123, -12.943], [-7.105, 3.892, -12.951], [-7.397, 1.594, -11.116], [-3.627, 2.041, -11.105], [-1.387, 3.76, -11.088], [-5.162, 4.234, -11.082], [-1.28, 0.852, -9.882], [-7.522, 3.029, -9.863], [-5.058, 2.792, -9.864], [-3.747, 0.608, -9.851], [-6.287, 0.733, -9.842], [-2.515, 2.911, -9.839], [-1.257, 0.752, -8.514], [0.005, 2.93, -8.497], [-5.03, 2.887, -8.497], [-3.776, 0.705, -8.49], [-6.292, 0.732, -8.488], [-2.513, 2.908, -8.483], [-7.552, 1.461, -7.964], [-1.259, 3.648, -7.968], [-6.284, 3.641, -7.956], [-2.518, 1.453, -7.952], [-5.034, 1.445, -7.946], [-3.774, 3.626, -7.946], [0.005, 1.456, -6.426], [-6.288, 3.633, -6.426], [-2.514, 1.452, -6.421], [-5.032, 1.45, -6.417], [-1.255, 3.64, -6.429], [-3.779, 3.631, -6.419], [-1.253, 2.184, -5.913], [0.005, 4.36, -5.91], [-6.292, 2.184, -5.906], [-2.516, 4.359, -5.908], [-3.773, 2.178, -5.905], [-5.034, -0.001, -5.902], [-1.254, 2.188, -4.372], [-6.288, 2.185, -4.368], [-3.772, 2.187, -4.368], [-7.547, 0.004, -4.369], [-2.515, -0.001, -4.368], [-5.033, -0.001, -4.367], [-3.775, 0.733, -3.858], [-5.031, 2.908, -3.852], [-1.256, 0.731, -3.856], [-2.514, 2.906, -3.853], [-6.287, 0.732, -3.856], [-7.546, 2.909, -3.854], [-3.777, 0.727, -2.313], [-5.036, 2.907, -2.313], [-1.259, 0.727, -2.313], [-2.518, 2.907, -2.313], [-6.294, 0.727, -2.313], [-7.553, 2.907, -2.313], [-2.518, 1.454, -1.799], [-3.777, 3.634, -1.799], [0.0, 1.454, -1.799], [-1.259, 3.634, -1.799], [-5.036, 1.454, -1.799], [-6.294, 3.634, -1.799], [-2.518, 1.454, -0.257], [-3.777, 3.634, -0.257], [0.0, 1.454, -0.257], [-1.259, 3.634, -0.257], [-5.036, 1.454, -0.257], [-6.294, 3.634, -0.257], [-1.259, 2.18, 0.257], [-2.518, 4.361, 0.257], [-6.294, 2.18, 0.257], [0.0, 4.361, 0.257], [-3.777, 2.18, 0.257], [-5.036, 4.361, 0.257], [-1.259, 2.18, 1.799], [-2.518, 4.361, 1.799], [-6.294, 2.18, 1.799], [0.0, 4.361, 1.799], [-3.777, 2.18, 1.799], [-5.036, 4.361, 1.799], [0.0, 2.907, 2.313], [-1.259, 0.727, 2.313], [-5.036, 2.907, 2.313], [-6.294, 0.727, 2.313], [-2.518, 2.907, 2.313], [-3.777, 0.727, 2.313], [-0.002, 2.908, 3.851], [-1.268, 0.726, 3.853], [-5.042, 2.903, 3.851], [-6.302, 0.726, 3.855], [-2.525, 2.905, 3.854], [-3.787, 0.723, 3.858], [-5.045, 1.452, 4.368], [-2.526, 1.451, 4.365], [-6.299, 3.632, 4.366], [-3.784, 3.627, 4.366], [-0.009, 1.455, 4.36], [-1.262, 3.633, 4.36], [-2.529, 1.45, 5.906], [-0.011, 1.454, 5.9], [-5.042, 1.452, 5.908], [-6.302, 3.634, 5.906], [-3.783, 3.63, 5.904], [-1.265, 3.632, 5.901], [-7.559, 4.361, 6.417], [-1.271, 2.181, 6.414], [-2.526, 4.356, 6.418], [-3.784, 2.179, 6.423], [-6.302, 2.18, 6.418], [-5.04, 4.357, 6.417], [-0.001, 0.006, 7.954], [-1.263, 2.184, 7.95], [-2.521, 4.357, 7.958], [-6.3, 2.179, 7.957], [-3.777, 2.175, 7.965], [-5.041, 4.358, 7.961], [-1.262, 0.732, 8.47], [-7.56, 2.913, 8.468], [-2.518, 2.905, 8.478], [-6.3, 0.729, 8.478], [-3.779, 0.718, 8.485], [-5.041, 2.899, 8.48], [-1.263, 0.74, 9.997], [-0.009, 2.914, 9.995], [-2.519, 2.908, 10.006], [-6.304, 0.728, 10.007], [-3.775, 0.717, 10.019], [-5.041, 2.899, 10.018], [-6.303, 3.63, 10.529], [-2.52, 1.455, 10.538], [-1.262, 3.659, 10.536], [-0.007, 1.476, 10.546], [-5.039, 1.43, 10.557], [-3.778, 3.61, 10.557], [-6.3, 3.629, 11.888], [-2.524, 1.465, 11.896], [-1.294, 3.764, 11.9], [-7.528, 1.58, 11.907], [-3.748, 3.503, 11.922], [-5.068, 1.318, 11.925], [-7.423, 0.145, 13.136], [-1.398, 2.335, 13.132], [-3.641, 0.585, 13.148], [-5.182, 2.758, 13.142], [-1.68, 0.484, 15.032], [-5.46, 0.274, 15.033], [-7.364, 2.617, 15.242], [-3.588, 2.504, 15.249], [-5.536, 1.762, 17.09], [-1.757, 3.359, 17.092], [-3.025, 1.243, 17.85], [-6.803, 3.875, 17.85], [-4.262, 3.464, 18.789], [-0.488, 1.654, 18.79], [-1.718, 3.872, 19.798], [-5.496, 1.242, 19.794], [-3.008, 1.762, 20.521], [-6.783, 3.354, 20.523]]}, "structure_relaxed_in_r2scan": {"lattice_angstrom": [[0.0, 4.361, 0.0], [-7.553, 0.0, 0.0], [-3.13, 0.705, 35.55]], "species": ["Au", "Au", "Au", "Au", "Zn", "Zn", "Zn", "Zn", "O", "O", "O", "O", "O", "O", "C", "C", "C", "C", "C", "C", "C", "C", "C", "C", "C", "C", "C", "C", "C", "C", "C", "C", "C", "C", "C", "C", "C", "C", "C", "C", "C", "C", "C", "C", "C", "C", "C", "C", "C", "C", "C", "C", "C", "C", "C", "C", "C", "C", "C", "C", "C", "C", "C", "C", "C", "C", "C", "C", "C", "C", "C", "C", "C", "C", "C", "C", "C", "C", "C", "C", "C", "C", "C", "C", "C", "C", "C", "C", "C", "C", "C", "C", "C", "C", "C", "C", "C", "C", "C", "C", "C", "C", "C", "C", "C", "C", "C", "C", "C", "C", "C", "C", "C", "C", "C", "C", "C", "C", "C", "C", "C", "C", "C", "C", "C", "C", "C", "C", "C", "C", "C", "C", "C", "C", "O", "O", "O", "O", "O", "O", "Zn", "Zn", "Zn", "Zn", "Au", "Au", "Au", "Au", "Zn", "Zn", "Au", "Au", "Zn", "Zn", "Au", "Au", "Zn", "Zn"], "cartesian_positions_angstrom": [[-1.54, 1.899, -13.143], [-5.318, 1.768, -13.138], [-3.361, 4.122, -12.944], [-7.138, 3.91, -12.952], [-7.382, 1.612, -11.133], [-3.6, 2.022, -11.134], [-1.395, 3.774, -11.095], [-5.172, 4.224, -11.092], [-1.28, 0.862, -9.886], [-7.516, 3.035, -9.879], [-5.053, 2.78, -9.877], [-3.745, 0.616, -9.86], [-6.294, 0.734, -9.844], [-2.524, 2.915, -9.846], [-1.25, 0.753, -8.518], [0.0, 2.933, -8.518], [-5.032, 2.89, -8.514], [-3.776, 0.717, -8.503], [-6.295, 0.732, -8.49], [-2.518, 2.909, -8.492], [-7.547, 1.468, -7.968], [-1.26, 3.642, -7.973], [-6.288, 3.63, -7.963], [-2.517, 1.449, -7.96], [-5.033, 1.447, -7.952], [-3.779, 3.628, -7.957], [-0.003, 1.46, -6.431], [-6.293, 3.636, -6.429], [-2.524, 1.453, -6.427], [-5.034, 1.452, -6.423], [-1.259, 3.638, -6.434], [-3.778, 3.633, -6.428], [-1.264, 2.18, -5.914], [-0.003, 4.364, -5.912], [-6.296, 2.181, -5.913], [-2.517, 4.36, -5.908], [-3.779, 2.182, -5.904], [-5.035, -0.002, -5.904], [-1.261, 2.179, -4.372], [-6.293, 2.181, -4.373], [-3.78, 2.176, -4.367], [-7.551, -0.002, -4.369], [-2.514, -0.001, -4.368], [-5.036, 0.005, -4.366], [-3.773, 0.723, -3.852], [-5.036, 2.911, -3.854], [-1.256, 0.724, -3.855], [-2.52, 2.905, -3.855], [-6.296, 0.728, -3.854], [-7.554, 2.903, -3.855], [-3.777, 0.727, -2.313], [-5.036, 2.907, -2.313], [-1.259, 0.727, -2.313], [-2.518, 2.907, -2.313], [-6.294, 0.727, -2.313], [-7.553, 2.907, -2.313], [-2.518, 1.454, -1.799], [-3.777, 3.634, -1.799], [0.0, 1.454, -1.799], [-1.259, 3.634, -1.799], [-5.036, 1.454, -1.799], [-6.294, 3.634, -1.799], [-2.518, 1.454, -0.257], [-3.777, 3.634, -0.257], [0.0, 1.454, -0.257], [-1.259, 3.634, -0.257], [-5.036, 1.454, -0.257], [-6.294, 3.634, -0.257], [-1.259, 2.18, 0.257], [-2.518, 4.361, 0.257], [-6.294, 2.18, 0.257], [0.0, 4.361, 0.257], [-3.777, 2.18, 0.257], [-5.036, 4.361, 0.257], [-1.259, 2.18, 1.799], [-2.518, 4.361, 1.799], [-6.294, 2.18, 1.799], [0.0, 4.361, 1.799], [-3.777, 2.18, 1.799], [-5.036, 4.361, 1.799], [0.0, 2.907, 2.313], [-1.259, 0.727, 2.313], [-5.036, 2.907, 2.313], [-6.294, 0.727, 2.313], [-2.518, 2.907, 2.313], [-3.777, 0.727, 2.313], [-0.007, 2.91, 3.853], [-1.259, 0.731, 3.855], [-5.037, 2.907, 3.855], [-6.293, 0.728, 3.854], [-2.519, 2.901, 3.853], [-3.78, 0.724, 3.854], [-5.035, 1.453, 4.371], [-2.522, 1.449, 4.37], [-6.298, 3.634, 4.367], [-3.776, 3.631, 4.37], [0.002, 1.456, 4.368], [-1.266, 3.638, 4.37], [-2.518, 1.452, 5.911], [-0.0, 1.457, 5.908], [-5.04, 1.452, 5.913], [-6.297, 3.636, 5.908], [-3.783, 3.626, 5.912], [-1.262, 3.636, 5.91], [-7.556, 4.364, 6.422], [-1.26, 2.182, 6.423], [-2.525, 4.357, 6.424], [-3.779, 2.172, 6.433], [-6.297, 2.184, 6.427], [-5.039, 4.358, 6.43], [-0.004, 0.006, 7.96], [-1.259, 2.186, 7.96], [-2.514, 4.358, 7.964], [-6.296, 2.177, 7.966], [-3.78, 2.173, 7.975], [-5.034, 4.358, 7.972], [-1.26, 0.734, 8.484], [-7.554, 2.913, 8.48], [-2.519, 2.905, 8.487], [-6.297, 0.724, 8.487], [-3.773, 0.714, 8.491], [-5.038, 2.899, 8.49], [-1.252, 0.736, 10.012], [-0.002, 2.916, 10.01], [-2.514, 2.91, 10.022], [-6.298, 0.727, 10.021], [-3.775, 0.717, 10.029], [-5.035, 2.894, 10.029], [-6.292, 3.626, 10.55], [-2.517, 1.447, 10.548], [-1.257, 3.651, 10.564], [0.001, 1.471, 10.568], [-5.033, 1.426, 10.578], [-3.78, 3.609, 10.574], [-6.3, 3.624, 11.905], [-2.52, 1.448, 11.903], [-1.285, 3.764, 11.925], [-7.531, 1.583, 11.927], [-3.753, 3.498, 11.938], [-5.065, 1.317, 11.943], [-7.397, 0.162, 13.165], [-1.422, 2.346, 13.164], [-3.623, 0.566, 13.167], [-5.194, 2.744, 13.168], [-1.649, 0.445, 15.032], [-5.426, 0.276, 15.037], [-7.305, 2.58, 15.203], [-3.527, 2.503, 15.207], [-5.459, 1.744, 17.135], [-1.68, 3.343, 17.137], [-2.957, 1.216, 17.833], [-6.734, 3.869, 17.835], [-4.213, 3.466, 18.828], [-0.437, 1.62, 18.83], [-1.674, 3.844, 19.856], [-5.453, 1.241, 19.855], [-2.94, 1.714, 20.511], [-6.715, 3.371, 20.515]]}}, {"contact_face": "(100)", "contact_strains_percent": [1.8, -2.1], "area_angstrom2": 49.4, "formula": "C198Au20O18Zn25", "electron_barrier_eV": 4.12, "hole_barrier_eV": 1.18, "interface_energy_J_per_m2": -2.4, "k_mesh": [6, 2, 1], "largest_force_eV_per_angstrom": 0.312, "relaxation_settled": true, "thickest_mixed_layer_angstrom": 0.0, "contact_atoms": 45, "contact_atoms_over_3.6_angstrom_from_the_semiconductors": 35, "structure_from_the_learned_potential": {"lattice_angstrom": [[0.0, 4.361, 0.0], [-11.33, -2.18, 0.0], [4.899, -0.739, 39.348]], "species": ["Zn", "Zn", "Zn", "Zn", "Zn", "Au", "Au", "Au", "Au", "Au", "Zn", "Zn", "Zn", "Zn", "Zn", "O", "O", "O", "O", "O", "O", "O", "O", "O", "C", "C", "C", "C", "C", "C", "C", "C", "C", "C", "C", "C", "C", "C", "C", "C", "C", "C", "C", "C", "C", "C", "C", "C", "C", "C", "C", "C", "C", "C", "C", "C", "C", "C", "C", "C", "C", "C", "C", "C", "C", "C", "C", "C", "C", "C", "C", "C", "C", "C", "C", "C", "C", "C", "C", "C", "C", "C", "C", "C", "C", "C", "C", "C", "C", "C", "C", "C", "C", "C", "C", "C", "C", "C", "C", "C", "C", "C", "C", "C", "C", "C", "C", "C", "C", "C", "C", "C", "C", "C", "C", "C", "C", "C", "C", "C", "C", "C", "C", "C", "C", "C", "C", "C", "C", "C", "C", "C", "C", "C", "C", "C", "C", "C", "C", "C", "C", "C", "C", "C", "C", "C", "C", "C", "C", "C", "C", "C", "C", "C", "C", "C", "C", "C", "C", "C", "C", "C", "C", "C", "C", "C", "C", "C", "C", "C", "C", "C", "C", "C", "C", "C", "C", "C", "C", "C", "C", "C", "C", "C", "C", "C", "C", "C", "C", "C", "C", "C", "C", "C", "C", "C", "C", "C", "C", "C", "C", "C", "C", "C", "C", "C", "C", "C", "C", "C", "C", "C", "C", "C", "C", "C", "C", "C", "C", "C", "C", "C", "O", "O", "O", "O", "O", "O", "O", "O", "O", "Zn", "Zn", "Zn", "Zn", "Zn", "Au", "Au", "Au", "Au", "Au", "Zn", "Zn", "Zn", "Zn", "Zn", "Au", "Au", "Au", "Au", "Au", "Zn", "Zn", "Zn", "Zn", "Zn", "Au", "Au", "Au", "Au", "Au"], "cartesian_positions_angstrom": [[-11.187, -1.086, -16.539], [-2.134, 3.298, -16.521], [-8.939, 1.104, -16.503], [-4.424, 1.115, -16.487], [-6.701, -1.069, -16.468], [-2.059, 1.113, -15.005], [-4.435, 3.288, -14.988], [-6.735, 1.117, -14.951], [-9.009, -1.084, -14.964], [-11.187, 1.104, -14.964], [-2.339, 3.028, -13.152], [-3.97, 0.841, -13.14], [-11.276, -0.906, -13.115], [-8.819, 0.881, -13.118], [-6.366, -0.898, -13.109], [-2.491, 0.113, -11.924], [-3.812, 2.287, -11.925], [-1.225, 2.151, -11.897], [-8.812, 2.3, -11.895], [-10.054, -0.005, -11.898], [-7.574, 0.001, -11.897], [-11.315, 2.041, -11.886], [-5.076, -0.033, -11.892], [-6.324, 2.041, -11.889], [-2.517, 0.019, -10.555], [-8.813, 2.194, -10.556], [-11.321, 2.157, -10.551], [-3.783, 2.197, -10.556], [-6.306, 2.159, -10.554], [-1.253, 2.177, -10.539], [-10.064, -0.003, -10.539], [-7.563, -0.002, -10.538], [-5.044, -0.002, -10.534], [-2.519, 2.913, -10.024], [-3.78, 0.735, -10.02], [-8.814, 0.73, -10.011], [-1.256, 0.728, -10.001], [-10.071, -1.455, -9.995], [-5.043, 2.906, -9.999], [-7.556, 2.907, -9.995], [-6.303, 0.721, -9.984], [-11.327, 0.716, -9.986], [-2.52, 2.909, -8.484], [-3.78, 0.731, -8.483], [-1.257, 0.724, -8.476], [-8.813, 0.728, -8.476], [-5.037, 2.906, -8.473], [-10.074, -1.458, -8.472], [-7.556, -1.455, -8.472], [-0.001, 2.904, -8.466], [-6.294, 0.722, -8.465], [-2.521, 1.452, -7.964], [-3.778, -0.723, -7.962], [-1.263, 3.633, -7.954], [-11.33, -0.729, -7.95], [-10.072, 1.45, -7.951], [-8.816, -0.728, -7.952], [-5.034, 1.454, -7.953], [-7.554, 1.452, -7.95], [-6.297, -0.732, -7.947], [-2.521, 1.457, -6.422], [-1.261, 3.635, -6.417], [-3.778, 3.635, -6.421], [-0.001, 1.452, -6.414], [-8.812, -0.729, -6.415], [-10.069, 1.452, -6.415], [-7.556, 1.452, -6.413], [-6.296, -0.73, -6.414], [-5.038, 1.454, -6.418], [-2.52, 0.002, -5.908], [-10.07, -0.002, -5.905], [0.001, -0.002, -5.906], [-6.297, 2.179, -5.905], [-8.814, 2.18, -5.904], [-5.038, -0.0, -5.904], [-7.555, -0.002, -5.902], [-3.78, 2.181, -5.904], [-1.26, 2.18, -5.903], [-10.07, 0.002, -4.362], [-6.296, 2.181, -4.365], [-11.328, -2.18, -4.364], [-2.519, 0.0, -4.364], [-8.812, 2.181, -4.364], [-5.033, 0.002, -4.361], [-7.552, 0.001, -4.361], [-3.776, 2.183, -4.361], [-1.261, 2.182, -4.36], [-5.037, 2.907, -3.851], [-2.519, 2.909, -3.849], [-3.775, 0.73, -3.85], [-0.001, 2.908, -3.85], [-1.26, 0.726, -3.853], [-8.81, 0.729, -3.849], [-10.069, -1.453, -3.851], [-6.294, 0.728, -3.85], [-7.555, -1.453, -3.85], [-5.036, 2.907, -2.313], [-2.518, 2.907, -2.313], [-3.777, 0.727, -2.313], [0.0, 2.907, -2.313], [-1.259, 0.727, -2.313], [-8.812, 0.727, -2.313], [-10.071, -1.454, -2.313], [-6.294, 0.727, -2.313], [-7.553, -1.454, -2.313], [-3.777, -0.727, -1.799], [-1.259, 3.634, -1.799], [-2.518, 1.454, -1.799], [-10.071, 1.454, -1.799], [0.0, 1.454, -1.799], [-7.553, 1.454, -1.799], [-8.812, -0.727, -1.799], [-5.036, 1.454, -1.799], [-6.294, -0.727, -1.799], [-3.777, -0.727, -0.257], [-1.259, 3.634, -0.257], [-2.518, 1.454, -0.257], [-10.071, 1.454, -0.257], [0.0, 1.454, -0.257], [-7.553, 1.454, -0.257], [-8.812, -0.727, -0.257], [-5.036, 1.454, -0.257], [-6.294, -0.727, -0.257], [-2.518, 0.0, 0.257], [0.0, 4.361, 0.257], [-1.259, 2.18, 0.257], [-8.812, 2.18, 0.257], [-10.071, 0.0, 0.257], [-6.294, 2.18, 0.257], [-7.553, 0.0, 0.257], [-3.777, 2.18, 0.257], [-5.036, 0.0, 0.257], [-2.518, 0.0, 1.799], [0.0, 4.361, 1.799], [-1.259, 2.18, 1.799], [-8.812, 2.18, 1.799], [-10.071, 0.0, 1.799], [-6.294, 2.18, 1.799], [-7.553, 0.0, 1.799], [-3.777, 2.18, 1.799], [-5.036, 0.0, 1.799], [-1.259, 0.727, 2.313], [-10.071, -1.454, 2.313], [0.0, 2.907, 2.313], [-7.553, -1.454, 2.313], [-8.812, 0.727, 2.313], [-5.036, 2.907, 2.313], [-6.294, 0.727, 2.313], [-2.518, 2.907, 2.313], [-3.777, 0.727, 2.313], [-1.263, 0.727, 3.85], [-10.073, -1.454, 3.851], [-0.001, 2.906, 3.85], [-7.554, -1.452, 3.849], [-8.813, 0.728, 3.851], [-5.037, 2.904, 3.851], [-6.295, 0.729, 3.849], [-2.517, 2.907, 3.85], [-3.777, 0.726, 3.85], [-3.777, 3.632, 4.363], [-7.553, 1.456, 4.365], [-6.295, -0.725, 4.363], [-8.814, -0.728, 4.363], [-1.259, 3.634, 4.364], [-11.333, -0.728, 4.364], [-2.52, 1.454, 4.367], [-10.073, 1.453, 4.366], [-5.035, 1.45, 4.365], [-6.298, -0.725, 5.904], [-7.556, 1.453, 5.907], [-3.779, -0.728, 5.906], [-11.329, -0.723, 5.907], [-8.817, -0.722, 5.905], [-2.521, 1.452, 5.91], [-1.259, 3.635, 5.907], [-10.073, 1.457, 5.909], [-5.036, 1.454, 5.905], [-6.295, 2.182, 6.414], [-2.519, -0.002, 6.422], [-5.037, 0.0, 6.418], [-1.26, 2.18, 6.423], [-11.331, -2.176, 6.422], [-7.557, -0.001, 6.42], [-10.072, 0.004, 6.424], [-3.778, 2.179, 6.423], [-8.814, 2.184, 6.422], [-6.302, 2.183, 7.947], [-5.041, -0.002, 7.954], [-2.521, 0.002, 7.96], [-1.26, 2.178, 7.962], [-7.555, 0.002, 7.954], [-11.328, 2.185, 7.958], [-3.773, 2.182, 7.961], [-8.816, 2.179, 7.96], [-10.074, 0.005, 7.961], [-5.04, 2.903, 8.472], [-6.298, 0.731, 8.468], [-7.557, 2.909, 8.476], [-2.515, 2.911, 8.483], [-1.26, 0.726, 8.482], [-3.783, 0.723, 8.479], [-8.812, 0.723, 8.484], [-11.334, 0.734, 8.481], [-10.073, -1.448, 8.483], [-6.299, 0.735, 9.986], [-7.551, 2.906, 9.999], [-5.04, 2.909, 9.996], [-2.517, 2.906, 10.011], [-1.263, 0.73, 10.011], [-11.331, 0.731, 10.012], [-3.786, 0.726, 10.015], [-10.078, -1.456, 10.013], [-8.811, 0.725, 10.019], [-5.044, 1.456, 10.543], [-2.531, 1.449, 10.545], [-7.554, 1.455, 10.546], [-10.063, 1.448, 10.552], [-11.332, -0.714, 10.554], [-8.808, -0.746, 10.564], [-6.296, -0.706, 10.548], [-1.264, 3.647, 10.554], [-3.785, 3.617, 10.562], [-6.297, -0.596, 11.882], [-8.792, -0.864, 11.902], [-3.801, 3.499, 11.9], [-5.054, 1.453, 11.902], [-2.555, 1.422, 11.906], [-7.545, 1.457, 11.905], [-10.031, 1.421, 11.912], [-11.295, -0.623, 11.919], [-1.295, 3.741, 11.919], [-6.296, 2.346, 13.113], [-3.842, 0.556, 13.122], [-8.749, 0.553, 13.126], [-11.16, -2.067, 13.144], [-1.433, 2.294, 13.142], [-6.319, 0.343, 14.955], [-8.515, 2.546, 14.971], [-4.103, 2.544, 14.966], [-1.818, 0.367, 14.991], [-10.786, 0.364, 14.995], [-1.791, 2.554, 16.486], [-10.812, -1.806, 16.498], [-8.559, 0.362, 16.51], [-4.058, 0.358, 16.492], [-6.308, 2.535, 16.508], [-10.839, 0.378, 18.094], [-8.564, 2.539, 18.132], [-4.045, 2.535, 18.11], [-1.77, 0.374, 18.077], [-6.31, 0.358, 18.099], [-10.844, -1.802, 19.674], [-8.585, 0.367, 19.688], [-4.027, 0.361, 19.66], [-1.765, 2.55, 19.656], [-6.3, 2.535, 19.674], [-10.86, 0.378, 21.259], [-8.58, 2.555, 21.254], [-4.017, 2.546, 21.243], [-1.778, 0.363, 21.239], [-6.288, 0.35, 21.218]]}, "structure_relaxed_in_r2scan": {"lattice_angstrom": [[0.0, 4.361, 0.0], [-11.33, -2.18, 0.0], [4.847, -0.722, 39.345]], "species": ["Zn", "Zn", "Zn", "Zn", "Zn", "Au", "Au", "Au", "Au", "Au", "Zn", "Zn", "Zn", "Zn", "Zn", "O", "O", "O", "O", "O", "O", "O", "O", "O", "C", "C", "C", "C", "C", "C", "C", "C", "C", "C", "C", "C", "C", "C", "C", "C", "C", "C", "C", "C", "C", "C", "C", "C", "C", "C", "C", "C", "C", "C", "C", "C", "C", "C", "C", "C", "C", "C", "C", "C", "C", "C", "C", "C", "C", "C", "C", "C", "C", "C", "C", "C", "C", "C", "C", "C", "C", "C", "C", "C", "C", "C", "C", "C", "C", "C", "C", "C", "C", "C", "C", "C", "C", "C", "C", "C", "C", "C", "C", "C", "C", "C", "C", "C", "C", "C", "C", "C", "C", "C", "C", "C", "C", "C", "C", "C", "C", "C", "C", "C", "C", "C", "C", "C", "C", "C", "C", "C", "C", "C", "C", "C", "C", "C", "C", "C", "C", "C", "C", "C", "C", "C", "C", "C", "C", "C", "C", "C", "C", "C", "C", "C", "C", "C", "C", "C", "C", "C", "C", "C", "C", "C", "C", "C", "C", "C", "C", "C", "C", "C", "C", "C", "C", "C", "C", "C", "C", "C", "C", "C", "C", "C", "C", "C", "C", "C", "C", "C", "C", "C", "C", "C", "C", "C", "C", "C", "C", "C", "C", "C", "C", "C", "C", "C", "C", "C", "C", "C", "C", "C", "C", "C", "C", "C", "C", "C", "C", "C", "O", "O", "O", "O", "O", "O", "O", "O", "O", "Zn", "Zn", "Zn", "Zn", "Zn", "Au", "Au", "Au", "Au", "Au", "Zn", "Zn", "Zn", "Zn", "Zn", "Au", "Au", "Au", "Au", "Au", "Zn", "Zn", "Zn", "Zn", "Zn", "Au", "Au", "Au", "Au", "Au"], "cartesian_positions_angstrom": [[-11.134, -1.125, -16.502], [-2.086, 3.254, -16.527], [-8.905, 1.051, -16.472], [-4.374, 1.155, -16.514], [-6.648, -1.105, -16.472], [-2.035, 1.072, -14.99], [-4.378, 3.322, -14.992], [-6.677, 1.086, -14.948], [-8.924, -1.134, -14.922], [-11.155, 1.079, -14.939], [-2.312, 3.047, -13.188], [-3.99, 0.861, -13.169], [-11.264, -0.928, -13.161], [-8.827, 0.898, -13.156], [-6.378, -0.917, -13.157], [-2.498, 0.113, -11.933], [-3.804, 2.287, -11.934], [-1.219, 2.146, -11.914], [-8.815, 2.293, -11.899], [-10.064, -0.003, -11.911], [-7.569, 0.01, -11.916], [-11.327, 2.046, -11.895], [-5.087, -0.032, -11.907], [-6.32, 2.051, -11.895], [-2.523, 0.019, -10.576], [-8.814, 2.196, -10.573], [-11.33, 2.171, -10.572], [-3.776, 2.195, -10.577], [-6.305, 2.171, -10.57], [-1.254, 2.183, -10.564], [-10.074, 0.005, -10.56], [-7.562, 0.008, -10.564], [-5.046, 0.001, -10.558], [-2.516, 2.915, -10.033], [-3.784, 0.733, -10.029], [-8.818, 0.727, -10.019], [-1.262, 0.729, -10.013], [-10.076, -1.454, -10.003], [-5.037, 2.904, -10.014], [-7.556, 2.912, -10.004], [-6.3, 0.722, -9.998], [-11.333, 0.724, -9.999], [-2.526, 2.915, -8.491], [-3.777, 0.736, -8.491], [-1.258, 0.726, -8.483], [-8.815, 0.725, -8.484], [-5.042, 2.909, -8.486], [-10.076, -1.45, -8.476], [-7.553, -1.454, -8.478], [0.003, 2.912, -8.478], [-6.3, 0.73, -8.475], [-2.517, 1.46, -7.971], [-3.785, -0.718, -7.972], [-1.263, 3.632, -7.968], [-11.334, -0.72, -7.961], [-10.067, 1.454, -7.958], [-8.813, -0.729, -7.96], [-5.036, 1.455, -7.968], [-7.56, 1.453, -7.956], [-6.297, -0.724, -7.96], [-2.522, 1.457, -6.428], [-1.26, 3.638, -6.427], [-3.778, 3.64, -6.43], [-0.002, 1.458, -6.425], [-8.812, -0.727, -6.421], [-10.072, 1.456, -6.42], [-7.555, 1.456, -6.418], [-6.298, -0.728, -6.424], [-5.034, 1.457, -6.429], [-2.519, 0.002, -5.913], [-10.07, 0.001, -5.906], [-0.001, 0.005, -5.908], [-6.293, 2.181, -5.906], [-8.814, 2.181, -5.905], [-5.039, 0.003, -5.913], [-7.554, 0.001, -5.905], [-3.778, 2.186, -5.912], [-1.263, 2.184, -5.912], [-10.075, 0.004, -4.364], [-6.293, 2.18, -4.367], [-11.332, -2.178, -4.368], [-2.519, 0.0, -4.372], [-8.814, 2.183, -4.366], [-5.034, -0.001, -4.371], [-7.552, 0.0, -4.364], [-3.777, 2.181, -4.371], [-1.265, 2.181, -4.37], [-5.034, 2.906, -3.854], [-2.521, 2.909, -3.855], [-3.776, 0.727, -3.856], [-0.007, 2.91, -3.854], [-1.262, 0.728, -3.855], [-8.812, 0.729, -3.855], [-10.073, -1.451, -3.854], [-6.292, 0.727, -3.854], [-7.553, -1.455, -3.854], [-5.036, 2.907, -2.313], [-2.518, 2.907, -2.313], [-3.777, 0.727, -2.313], [0.0, 2.907, -2.313], [-1.259, 0.727, -2.313], [-8.812, 0.727, -2.313], [-10.071, -1.454, -2.313], [-6.294, 0.727, -2.313], [-7.553, -1.454, -2.313], [-3.777, -0.727, -1.799], [-1.259, 3.634, -1.799], [-2.518, 1.454, -1.799], [-10.071, 1.454, -1.799], [0.0, 1.454, -1.799], [-7.553, 1.454, -1.799], [-8.812, -0.727, -1.799], [-5.036, 1.454, -1.799], [-6.294, -0.727, -1.799], [-3.777, -0.727, -0.257], [-1.259, 3.634, -0.257], [-2.518, 1.454, -0.257], [-10.071, 1.454, -0.257], [0.0, 1.454, -0.257], [-7.553, 1.454, -0.257], [-8.812, -0.727, -0.257], [-5.036, 1.454, -0.257], [-6.294, -0.727, -0.257], [-2.518, 0.0, 0.257], [0.0, 4.361, 0.257], [-1.259, 2.18, 0.257], [-8.812, 2.18, 0.257], [-10.071, 0.0, 0.257], [-6.294, 2.18, 0.257], [-7.553, 0.0, 0.257], [-3.777, 2.18, 0.257], [-5.036, 0.0, 0.257], [-2.518, 0.0, 1.799], [0.0, 4.361, 1.799], [-1.259, 2.18, 1.799], [-8.812, 2.18, 1.799], [-10.071, 0.0, 1.799], [-6.294, 2.18, 1.799], [-7.553, 0.0, 1.799], [-3.777, 2.18, 1.799], [-5.036, 0.0, 1.799], [-1.259, 0.727, 2.313], [-10.071, -1.454, 2.313], [0.0, 2.907, 2.313], [-7.553, -1.454, 2.313], [-8.812, 0.727, 2.313], [-5.036, 2.907, 2.313], [-6.294, 0.727, 2.313], [-2.518, 2.907, 2.313], [-3.777, 0.727, 2.313], [-1.263, 0.727, 3.855], [-10.074, -1.453, 3.856], [0.001, 2.907, 3.855], [-7.548, -1.453, 3.854], [-8.811, 0.727, 3.856], [-5.034, 2.907, 3.855], [-6.294, 0.728, 3.854], [-2.519, 2.912, 3.855], [-3.774, 0.732, 3.854], [-3.778, 3.639, 4.369], [-7.553, 1.455, 4.368], [-6.292, -0.724, 4.368], [-8.811, -0.729, 4.364], [-1.258, 3.635, 4.369], [-11.334, -0.727, 4.368], [-2.517, 1.459, 4.371], [-10.071, 1.454, 4.37], [-5.035, 1.454, 4.368], [-6.293, -0.727, 5.908], [-7.554, 1.452, 5.909], [-3.776, -0.725, 5.91], [-11.33, -0.727, 5.909], [-8.814, -0.729, 5.905], [-2.516, 1.454, 5.913], [-1.256, 3.638, 5.91], [-10.072, 1.453, 5.912], [-5.035, 1.457, 5.908], [-6.296, 2.181, 6.422], [-2.516, 0.0, 6.427], [-5.035, 0.003, 6.422], [-1.257, 2.184, 6.424], [-11.328, -2.178, 6.43], [-7.555, -0.003, 6.42], [-10.071, -0.002, 6.424], [-3.775, 2.182, 6.424], [-8.813, 2.18, 6.424], [-6.298, 2.186, 7.958], [-5.036, -0.004, 7.961], [-2.518, 0.004, 7.967], [-1.26, 2.176, 7.964], [-7.55, 0.0, 7.958], [-11.328, 2.18, 7.97], [-3.772, 2.181, 7.964], [-8.814, 2.174, 7.964], [-10.073, 0.004, 7.966], [-5.036, 2.902, 8.48], [-6.293, 0.731, 8.471], [-7.558, 2.908, 8.48], [-2.513, 2.911, 8.484], [-1.256, 0.726, 8.488], [-3.78, 0.724, 8.484], [-8.808, 0.719, 8.487], [-11.335, 0.727, 8.488], [-10.07, -1.451, 8.484], [-6.293, 0.733, 9.992], [-7.548, 2.905, 10.006], [-5.039, 2.908, 10.006], [-2.516, 2.91, 10.016], [-1.26, 0.735, 10.02], [-11.329, 0.735, 10.02], [-3.781, 0.728, 10.02], [-10.076, -1.451, 10.018], [-8.809, 0.724, 10.021], [-5.042, 1.451, 10.564], [-2.529, 1.451, 10.566], [-7.548, 1.446, 10.561], [-10.058, 1.449, 10.564], [-11.33, -0.713, 10.574], [-8.805, -0.746, 10.581], [-6.295, -0.714, 10.568], [-1.262, 3.647, 10.569], [-3.784, 3.618, 10.58], [-6.29, -0.603, 11.891], [-8.793, -0.857, 11.908], [-3.796, 3.506, 11.906], [-5.056, 1.458, 11.914], [-2.552, 1.42, 11.916], [-7.534, 1.459, 11.911], [-10.026, 1.419, 11.914], [-11.309, -0.62, 11.929], [-1.279, 3.743, 11.921], [-6.298, 2.366, 13.162], [-3.854, 0.546, 13.154], [-8.732, 0.542, 13.155], [-11.122, -2.04, 13.177], [-1.473, 2.332, 13.19], [-6.332, 0.316, 14.921], [-8.55, 2.53, 14.953], [-4.084, 2.537, 14.935], [-1.815, 0.34, 14.975], [-10.782, 0.407, 14.993], [-1.774, 2.528, 16.494], [-10.831, -1.756, 16.527], [-8.554, 0.338, 16.51], [-4.076, 0.34, 16.464], [-6.305, 2.505, 16.481], [-10.824, 0.429, 18.078], [-8.55, 2.517, 18.095], [-4.042, 2.515, 18.057], [-1.8, 0.348, 18.043], [-6.303, 0.321, 18.067], [-10.857, -1.748, 19.674], [-8.576, 0.337, 19.688], [-4.037, 0.334, 19.662], [-1.776, 2.528, 19.654], [-6.282, 2.505, 19.676], [-10.87, 0.434, 21.28], [-8.562, 2.527, 21.274], [-4.022, 2.507, 21.284], [-1.798, 0.351, 21.266], [-6.283, 0.323, 21.266]]}}, {"contact_face": "(110)", "contact_strains_percent": [6.6, -2.1], "area_angstrom2": 43.9, "formula": "C144Au16O16Zn21", "electron_barrier_eV": 4.18, "hole_barrier_eV": 1.12, "interface_energy_J_per_m2": -2.34, "k_mesh": [6, 4, 1], "largest_force_eV_per_angstrom": 0.306, "relaxation_settled": true, "thickest_mixed_layer_angstrom": 0.0, "contact_atoms": 37, "contact_atoms_over_3.6_angstrom_from_the_semiconductors": 27, "structure_from_the_learned_potential": {"lattice_angstrom": [[0.0, 4.361, 0.0], [-10.071, 0.0, 0.0], [1.23, -2.174, 34.739]], "species": ["Au", "Zn", "Au", "Au", "Au", "Zn", "Zn", "Zn", "Zn", "Zn", "O", "O", "O", "O", "O", "O", "O", "O", "C", "C", "C", "C", "C", "C", "C", "C", "C", "C", "C", "C", "C", "C", "C", "C", "C", "C", "C", "C", "C", "C", "C", "C", "C", "C", "C", "C", "C", "C", "C", "C", "C", "C", "C", "C", "C", "C", "C", "C", "C", "C", "C", "C", "C", "C", "C", "C", "C", "C", "C", "C", "C", "C", "C", "C", "C", "C", "C", "C", "C", "C", "C", "C", "C", "C", "C", "C", "C", "C", "C", "C", "C", "C", "C", "C", "C", "C", "C", "C", "C", "C", "C", "C", "C", "C", "C", "C", "C", "C", "C", "C", "C", "C", "C", "C", "C", "C", "C", "C", "C", "C", "C", "C", "C", "C", "C", "C", "C", "C", "C", "C", "C", "C", "C", "C", "C", "C", "C", "C", "C", "C", "C", "C", "C", "C", "C", "C", "C", "C", "C", "C", "C", "C", "C", "C", "C", "C", "C", "C", "C", "C", "C", "C", "O", "O", "O", "O", "O", "O", "O", "O", "Zn", "Zn", "Zn", "Zn", "Zn", "Au", "Au", "Zn", "Au", "Au", "Zn", "Au", "Zn", "Au", "Zn", "Au", "Zn", "Au", "Zn", "Au", "Zn", "Au", "Zn", "Au", "Zn", "Au", "Zn"], "cartesian_positions_angstrom": [[0.168, 3.78, -13.323], [-8.3, 1.628, -13.336], [-2.74, -0.262, -13.048], [-6.793, 3.843, -13.02], [-4.674, 1.788, -12.989], [-4.885, 4.19, -11.116], [-2.695, 1.568, -11.117], [-8.653, 3.794, -11.053], [-1.179, 3.695, -11.062], [-6.413, 2.023, -11.064], [-1.221, 0.847, -9.9], [-10.018, 2.897, -9.882], [-6.335, 0.58, -9.852], [-2.565, 3.006, -9.878], [-8.811, 0.841, -9.845], [-5.003, 2.778, -9.852], [-3.778, 0.7, -9.83], [-7.548, 2.879, -9.83], [-1.259, 0.752, -8.528], [-10.061, 2.919, -8.517], [-8.809, 0.74, -8.512], [-6.296, 0.69, -8.488], [-2.519, 2.916, -8.507], [-5.033, 2.878, -8.492], [-3.783, 0.716, -8.477], [-7.552, 2.896, -8.475], [-1.259, 3.647, -7.989], [-2.522, 1.455, -7.976], [-8.808, 3.633, -7.96], [-0.002, 1.464, -7.962], [-7.543, 1.446, -7.946], [-5.039, 1.437, -7.945], [-3.778, 3.624, -7.95], [-6.289, 3.613, -7.939], [-1.26, 3.641, -6.447], [-2.512, 1.459, -6.438], [-0.0, 1.455, -6.434], [-8.815, 3.638, -6.427], [-7.554, 1.45, -6.421], [-5.036, 1.444, -6.42], [-3.774, 3.629, -6.423], [-6.29, 3.623, -6.416], [-1.256, 2.186, -5.914], [-8.815, 2.183, -5.908], [-0.006, 0.0, -5.914], [-7.551, 4.356, -5.904], [-3.774, 2.175, -5.907], [-2.514, 0.004, -5.915], [-5.033, 4.354, -5.899], [-6.292, 2.171, -5.898], [-8.813, 2.184, -4.369], [-1.258, 2.184, -4.369], [-10.068, 0.002, -4.373], [-7.556, -0.002, -4.365], [-3.775, 2.18, -4.368], [-5.032, -0.0, -4.365], [-6.293, 2.175, -4.364], [-2.516, 0.001, -4.373], [-3.773, 0.726, -3.855], [-5.036, 2.907, -3.854], [-1.258, 0.724, -3.857], [-2.518, 2.91, -3.854], [-8.812, 0.729, -3.854], [0.0, 2.909, -3.852], [-6.294, 0.723, -3.853], [-7.55, 2.905, -3.853], [-3.777, 0.727, -2.313], [-5.036, 2.907, -2.313], [-1.259, 0.727, -2.313], [-2.518, 2.907, -2.313], [-8.812, 0.727, -2.313], [0.0, 2.907, -2.313], [-6.294, 0.727, -2.313], [-7.553, 2.907, -2.313], [-2.518, 1.454, -1.799], [-3.777, 3.634, -1.799], [0.0, 1.454, -1.799], [-1.259, 3.634, -1.799], [-7.553, 1.454, -1.799], [-8.812, 3.634, -1.799], [-5.036, 1.454, -1.799], [-6.294, 3.634, -1.799], [-2.518, 1.454, -0.257], [-3.777, 3.634, -0.257], [0.0, 1.454, -0.257], [-1.259, 3.634, -0.257], [-7.553, 1.454, -0.257], [-8.812, 3.634, -0.257], [-5.036, 1.454, -0.257], [-6.294, 3.634, -0.257], [-1.259, 2.18, 0.257], [-2.518, 4.361, 0.257], [-8.812, 2.18, 0.257], [0.0, 4.361, 0.257], [-6.294, 2.18, 0.257], [-7.553, 4.361, 0.257], [-3.777, 2.18, 0.257], [-5.036, 4.361, 0.257], [-1.259, 2.18, 1.799], [-2.518, 4.361, 1.799], [-8.812, 2.18, 1.799], [0.0, 4.361, 1.799], [-6.294, 2.18, 1.799], [-7.553, 4.361, 1.799], [-3.777, 2.18, 1.799], [-5.036, 4.361, 1.799], [0.0, 2.907, 2.313], [-1.259, 0.727, 2.313], [-7.553, 2.907, 2.313], [-8.812, 0.727, 2.313], [-5.036, 2.907, 2.313], [-6.294, 0.727, 2.313], [-2.518, 2.907, 2.313], [-3.777, 0.727, 2.313], [-0.002, 2.906, 3.853], [-1.256, 0.724, 3.853], [-7.555, 2.908, 3.854], [-8.813, 0.723, 3.854], [-5.036, 2.907, 3.853], [-6.299, 0.725, 3.855], [-2.516, 2.904, 3.854], [-3.778, 0.724, 3.856], [-6.295, 3.632, 4.366], [-5.038, 1.451, 4.366], [-3.774, 3.629, 4.369], [-8.816, 3.631, 4.368], [-1.258, 3.633, 4.369], [-10.07, 1.453, 4.367], [-2.514, 1.449, 4.368], [-7.559, 1.457, 4.365], [-6.294, 3.634, 5.901], [-5.035, 1.45, 5.904], [-8.815, 3.638, 5.907], [-7.558, 1.452, 5.901], [-3.778, 3.626, 5.907], [-2.52, 1.446, 5.906], [-1.258, 3.637, 5.909], [-10.069, 1.458, 5.908], [-6.301, 2.179, 6.418], [-7.558, -0.0, 6.417], [-5.033, 4.353, 6.422], [-3.776, 2.171, 6.429], [-8.813, 2.187, 6.432], [-1.259, 2.182, 6.422], [-10.069, 4.366, 6.43], [-2.519, 4.355, 6.424], [-7.56, 0.004, 7.935], [-6.298, 2.176, 7.944], [-5.038, 4.342, 7.957], [-2.518, -0.007, 7.95], [-1.257, 2.186, 7.955], [-3.776, 2.164, 7.966], [-10.07, 0.011, 7.968], [-8.816, 2.194, 7.971], [-6.298, 0.715, 8.46], [-2.519, 2.897, 8.478], [-1.261, 0.737, 8.485], [-3.78, 0.696, 8.498], [-8.803, 0.742, 8.503], [-5.041, 2.874, 8.495], [-7.554, 2.926, 8.514], [-10.072, 2.932, 8.516], [-6.284, 0.706, 9.814], [-2.533, 2.892, 9.835], [-7.549, 3.026, 9.844], [-1.314, 0.808, 9.849], [-8.756, 0.71, 9.862], [-3.758, 0.594, 9.864], [-5.087, 2.756, 9.867], [-10.044, 3.015, 9.888], [-10.01, 1.503, 11.044], [-7.379, 1.617, 11.046], [-3.66, 2.025, 11.092], [-5.179, 4.204, 11.072], [-1.437, 3.738, 11.135], [-1.731, 1.592, 12.945], [-5.503, 1.546, 13.005], [-3.592, 3.786, 13.104], [-8.622, 1.609, 13.237], [-5.465, 3.683, 15.039], [-3.609, 1.567, 14.975], [-8.61, 3.746, 15.243], [-6.955, 1.527, 15.222], [-1.746, 3.765, 14.979], [-0.231, 1.573, 15.199], [-5.112, 1.49, 17.325], [-3.6, 3.687, 17.031], [-8.606, 1.551, 17.347], [-6.88, 3.711, 17.368], [-2.077, 1.517, 17.241], [-0.319, 3.712, 17.229], [-5.118, 3.684, 19.374], [-3.502, 1.556, 19.824], [-8.805, 3.746, 19.386], [-6.882, 1.546, 19.372], [-1.958, 3.729, 19.291], [-0.337, 1.537, 19.38]]}, "structure_relaxed_in_r2scan": {"lattice_angstrom": [[0.0, 4.361, 0.0], [-10.071, 0.0, 0.0], [1.241, -2.103, 34.734]], "species": ["Au", "Zn", "Au", "Au", "Au", "Zn", "Zn", "Zn", "Zn", "Zn", "O", "O", "O", "O", "O", "O", "O", "O", "C", "C", "C", "C", "C", "C", "C", "C", "C", "C", "C", "C", "C", "C", "C", "C", "C", "C", "C", "C", "C", "C", "C", "C", "C", "C", "C", "C", "C", "C", "C", "C", "C", "C", "C", "C", "C", "C", "C", "C", "C", "C", "C", "C", "C", "C", "C", "C", "C", "C", "C", "C", "C", "C", "C", "C", "C", "C", "C", "C", "C", "C", "C", "C", "C", "C", "C", "C", "C", "C", "C", "C", "C", "C", "C", "C", "C", "C", "C", "C", "C", "C", "C", "C", "C", "C", "C", "C", "C", "C", "C", "C", "C", "C", "C", "C", "C", "C", "C", "C", "C", "C", "C", "C", "C", "C", "C", "C", "C", "C", "C", "C", "C", "C", "C", "C", "C", "C", "C", "C", "C", "C", "C", "C", "C", "C", "C", "C", "C", "C", "C", "C", "C", "C", "C", "C", "C", "C", "C", "C", "C", "C", "C", "C", "O", "O", "O", "O", "O", "O", "O", "O", "Zn", "Zn", "Zn", "Zn", "Zn", "Au", "Au", "Zn", "Au", "Au", "Zn", "Au", "Zn", "Au", "Zn", "Au", "Zn", "Au", "Zn", "Au", "Zn", "Au", "Zn", "Au", "Zn", "Au", "Zn"], "cartesian_positions_angstrom": [[0.15, 3.707, -13.347], [-8.341, 1.549, -13.27], [-2.771, -0.308, -13.037], [-6.783, 3.782, -13.026], [-4.713, 1.733, -13.004], [-4.864, 4.16, -11.152], [-2.746, 1.599, -11.185], [-8.648, 3.803, -11.097], [-1.186, 3.714, -11.093], [-6.428, 1.995, -11.093], [-1.231, 0.853, -9.903], [-10.023, 2.907, -9.886], [-6.334, 0.572, -9.856], [-2.561, 2.995, -9.885], [-8.827, 0.827, -9.849], [-5.026, 2.766, -9.853], [-3.785, 0.706, -9.84], [-7.55, 2.885, -9.835], [-1.254, 0.759, -8.542], [-10.062, 2.935, -8.531], [-8.817, 0.747, -8.522], [-6.296, 0.696, -8.503], [-2.512, 2.918, -8.524], [-5.032, 2.878, -8.498], [-3.772, 0.72, -8.494], [-7.558, 2.902, -8.485], [-1.261, 3.649, -7.99], [-2.519, 1.46, -7.978], [-8.808, 3.641, -7.958], [-0.001, 1.474, -7.968], [-7.544, 1.445, -7.947], [-5.038, 1.433, -7.945], [-3.778, 3.626, -7.958], [-6.289, 3.618, -7.942], [-1.26, 3.641, -6.442], [-2.521, 1.455, -6.442], [0.0, 1.456, -6.439], [-8.818, 3.637, -6.429], [-7.552, 1.441, -6.421], [-5.04, 1.44, -6.419], [-3.778, 3.629, -6.429], [-6.292, 3.623, -6.416], [-1.262, 2.179, -5.92], [-8.813, 2.178, -5.91], [-0.005, 0.003, -5.912], [-7.555, 4.349, -5.906], [-3.779, 2.176, -5.908], [-2.52, 0.002, -5.916], [-5.035, 4.35, -5.9], [-6.294, 2.171, -5.897], [-8.812, 2.181, -4.367], [-1.256, 2.184, -4.374], [-10.075, 0.0, -4.371], [-7.554, -0.001, -4.368], [-3.774, 2.176, -4.367], [-5.032, -0.003, -4.366], [-6.294, 2.177, -4.361], [-2.517, 0.002, -4.374], [-3.775, 0.724, -3.852], [-5.033, 2.905, -3.853], [-1.26, 0.728, -3.857], [-2.516, 2.91, -3.857], [-8.815, 0.724, -3.857], [0.001, 2.909, -3.853], [-6.293, 0.722, -3.853], [-7.553, 2.908, -3.852], [-3.777, 0.727, -2.313], [-5.036, 2.907, -2.313], [-1.259, 0.727, -2.313], [-2.518, 2.907, -2.313], [-8.812, 0.727, -2.313], [0.0, 2.907, -2.313], [-6.294, 0.727, -2.313], [-7.553, 2.907, -2.313], [-2.518, 1.454, -1.799], [-3.777, 3.634, -1.799], [0.0, 1.454, -1.799], [-1.259, 3.634, -1.799], [-7.553, 1.454, -1.799], [-8.812, 3.634, -1.799], [-5.036, 1.454, -1.799], [-6.294, 3.634, -1.799], [-2.518, 1.454, -0.257], [-3.777, 3.634, -0.257], [0.0, 1.454, -0.257], [-1.259, 3.634, -0.257], [-7.553, 1.454, -0.257], [-8.812, 3.634, -0.257], [-5.036, 1.454, -0.257], [-6.294, 3.634, -0.257], [-1.259, 2.18, 0.257], [-2.518, 4.361, 0.257], [-8.812, 2.18, 0.257], [0.0, 4.361, 0.257], [-6.294, 2.18, 0.257], [-7.553, 4.361, 0.257], [-3.777, 2.18, 0.257], [-5.036, 4.361, 0.257], [-1.259, 2.18, 1.799], [-2.518, 4.361, 1.799], [-8.812, 2.18, 1.799], [0.0, 4.361, 1.799], [-6.294, 2.18, 1.799], [-7.553, 4.361, 1.799], [-3.777, 2.18, 1.799], [-5.036, 4.361, 1.799], [0.0, 2.907, 2.313], [-1.259, 0.727, 2.313], [-7.553, 2.907, 2.313], [-8.812, 0.727, 2.313], [-5.036, 2.907, 2.313], [-6.294, 0.727, 2.313], [-2.518, 2.907, 2.313], [-3.777, 0.727, 2.313], [0.001, 2.907, 3.853], [-1.263, 0.728, 3.855], [-7.556, 2.909, 3.854], [-8.816, 0.73, 3.854], [-5.034, 2.906, 3.854], [-6.291, 0.727, 3.854], [-2.517, 2.905, 3.852], [-3.773, 0.724, 3.855], [-6.293, 3.634, 4.362], [-5.032, 1.452, 4.362], [-3.774, 3.631, 4.369], [-8.815, 3.637, 4.372], [-1.259, 3.634, 4.366], [-10.075, 1.454, 4.37], [-2.519, 1.455, 4.372], [-7.553, 1.454, 4.361], [-6.296, 3.633, 5.899], [-5.032, 1.452, 5.902], [-8.815, 3.638, 5.91], [-7.556, 1.455, 5.899], [-3.772, 3.63, 5.911], [-2.518, 1.455, 5.91], [-1.256, 3.638, 5.906], [-10.074, 1.455, 5.909], [-6.3, 2.179, 6.418], [-7.556, 0.002, 6.417], [-5.036, 4.354, 6.424], [-3.778, 2.174, 6.436], [-8.815, 2.185, 6.425], [-1.256, 2.187, 6.429], [-10.069, 4.367, 6.434], [-2.512, 4.363, 6.427], [-7.551, 0.011, 7.935], [-6.29, 2.176, 7.943], [-5.034, 4.344, 7.96], [-2.514, 0.002, 7.955], [-1.259, 2.192, 7.96], [-3.777, 2.167, 7.972], [-10.07, 0.016, 7.969], [-8.811, 2.194, 7.96], [-6.289, 0.718, 8.484], [-2.529, 2.906, 8.493], [-1.266, 0.742, 8.512], [-3.782, 0.704, 8.511], [-8.797, 0.739, 8.523], [-5.038, 2.88, 8.507], [-7.545, 2.919, 8.514], [-10.07, 2.93, 8.538], [-6.31, 0.69, 9.828], [-2.515, 2.882, 9.842], [-7.562, 3.013, 9.838], [-1.302, 0.806, 9.867], [-8.76, 0.713, 9.872], [-3.756, 0.592, 9.87], [-5.094, 2.765, 9.866], [-10.036, 3.03, 9.895], [-10.007, 1.528, 11.077], [-7.346, 1.644, 11.109], [-3.657, 2.022, 11.116], [-5.185, 4.189, 11.108], [-1.5, 3.78, 11.208], [-1.698, 1.653, 12.957], [-5.496, 1.501, 13.03], [-3.594, 3.765, 13.098], [-8.649, 1.564, 13.261], [-5.444, 3.646, 15.028], [-3.588, 1.554, 14.968], [-8.64, 3.76, 15.24], [-6.958, 1.506, 15.238], [-1.77, 3.806, 14.992], [-0.257, 1.61, 15.247], [-5.124, 1.462, 17.304], [-3.6, 3.668, 17.015], [-8.612, 1.592, 17.4], [-6.906, 3.723, 17.331], [-2.08, 1.502, 17.274], [-0.319, 3.727, 17.253], [-5.169, 3.654, 19.36], [-3.551, 1.531, 19.77], [-8.758, 3.781, 19.397], [-6.858, 1.521, 19.376], [-1.981, 3.71, 19.307], [-0.348, 1.552, 19.391]]}}], "notes_on_the_results": {"notes": ["the search could add or remove atoms at the chemical potentials given, as if from a reservoir, and the interface energy includes what that gained; had the two crystals been their only source, with pure elements left over, the same cells would give −2.30 J/m², or less if those elements reacted in turn"]}, "run_times": ["structure search with the learned potential PET-MAD, 5 runs (147 to 261 atoms): 955 to 1,892 s each on 16 vCPUs (AMD EPYC).", "r²SCAN relaxation in our DFT code, 4 runs (147 to 261 atoms): 183 to 617 s each on 16 vCPUs (AMD EPYC).", "r²SCAN single point in our DFT code, 4 runs (147 to 261 atoms): 370 to 767 s each on 16 vCPUs (AMD EPYC, Intel Xeon)."]}